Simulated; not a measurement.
{"formula": "CaCO3·H2O", "space_group": "P3_1", "property": "band gap", "method": {"name": "HSE06, without phonons or spin–orbit coupling, but for the values that name the coupling", "program": "dft"}, "structure": {"cell": {"a": 10.423, "c": 7.481}, "sites": [["Ca", "3a", 0.0906, 0.1838, 0], ["Ca", "3a", 0.1493, 0.573, 0.3459], ["Ca", "3a", 0.4824, 0.2496, 0.3589], ["H", "3a", 0.1248, 0.3394, 0.5941], ["H", "3a", 0.1135, 0.7823, 0.1022], ["H", "3a", 0.3312, 0.1131, 0.9178], ["H", "3a", 0.3307, 0.2112, 0.7607], ["H", "3a", 0.4412, -0.0025, 0.5904], ["H", "3a", 0.464, 0.4568, 0.0993], ["C", "3a", 0.1793, 0.0804, 0.2984], ["C", "3a", 0.2292, 0.7406, 0.7184], ["C", "3a", 0.5684, 0.4136, 0.733], ["O", "3a", 0.0042, 0.0643, 0.5478], ["O", "3a", 0.1183, 0.4188, 0.0838], ["O", "3a", 0.1163, 0.6868, 0.6127], ["O", "3a", 0.1957, 0.7939, 0.1783], ["O", "3a", 0.238, 0.0274, 0.4064], ["O", "3a", 0.2477, 0.2216, 0.268], ["O", "3a", 0.2643, 0.1299, 0.8417], ["O", "3a", 0.2672, 0.6574, 0.7997], ["O", "3a", 0.4457, 0.0868, 0.0962], ["O", "3a", 0.4547, 0.36, 0.627], ["O", "3a", 0.5265, 0.0687, 0.5188], ["O", "3a", 0.6036, 0.3287, 0.815]], "relaxed_in": "r²SCAN+rVV10", "starting_structure": "a measured one from the Crystallography Open Database"}, "values": {"band_gap_eV": 7.42, "gap_type": "indirect", "valence_top_at": "A", "conduction_bottom_at": "Γ", "least_direct_gap_eV": 7.46, "least_direct_gap_at": "Γ", "band_gap_with_spin_orbit_eV": 7.42}, "ground_state": {"method": "r²SCAN+rVV10", "program": "dft", "energy_above_hull_meV_per_atom": 5, "band_gap_eV": 6.06, "magnetic_order": "none"}, "notes_on_the_results": {"notes": ["Spin–orbit coupling doesn't change the gap in r²SCAN on this structure, and so is taken not to change HSE06's."], "on_the_method": {"known_error": "In our tests on 19 crystals other than halides to which it gave over 6 eV, HSE06 missed the measured gap, mostly an edge of absorption, by 0.65 eV on average, and was usually too narrow."}}, "run_times": {"this_property": ["HSE06 single point with band energies (72 atoms, 9 k-points, bands at 3 k-points): 71 s on 16 vCPUs (AMD EPYC).", "r²SCAN single point, 2 runs (72 atoms): 10 s (12 k-points) and 20 s (48 k-points) on 16 vCPUs (AMD EPYC).", "r²SCAN single point with band energies, 2 runs (72 atoms, 12 k-points): 17 s (bands at 8 k-points) and 24 s (bands at 20 k-points) on 16 vCPUs (AMD EPYC).", "r²SCAN+SOC single point with band energies (72 atoms, 12 k-points, with a search for the band edges over many further k-points): 3.5 min on 16 vCPUs (AMD EPYC).", "Together these used 93 vCPU-minutes.", "Of these, the runs added for a study of the band edges with spin–orbit coupling (methods run: r²SCAN, r²SCAN+SOC) used 74 vCPU-minutes.", "A calculation may also rest on runs that weren't added for it."]}}